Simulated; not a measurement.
{"formula": "HgCd3Te4", "space_group": "P-4m2", "property": "point defect", "of": {"defect": "Te vacancy", "site": ["Te", "2g", 0, 0.5, 0.1256]}, "method": {"name": "r²SCAN+rVV10 supercell at one k-point, searched from several starting structures in PBEsol, corrected for its size, and set against HSE06's band edges", "program": "VASP 6.6.1, with our DFT code for the band edges and the permittivity, and pydefect 0.10.1 for the correction", "known_error": "Seven anion vacancies' levels were 0.6 eV from measured ones on average; formation energies were 0.5 eV off for Schottky and Frenkel pairs, nearly all in halides, and a like calculation of neutral oxygen vacancies was 0.8 eV off."}, "notes": ["Charges from +2 to −4 were calculated, in a supercell of 48 atoms whose images lie 10.3 Å apart. There, at one mean-value k-point, away from Γ, VASP relaxed 21 defect structures with PBEsol, and then, with r²SCAN+rVV10, the best at each charge that the defect held. A relaxation stops, often at its first step in the second functional, once it is predicted to gain under 4 meV more in the first or 8 meV in the second, and that gain is counted. One that runs out of steps may have up to 50 meV left. The size correction (after Kumagai and Oba) uses a static permittivity of 12.3 to 13.4 by axis. Of two sites it is on the one that is lowest at a charge of +2, by 0.40 eV in PBEsol. Its other charges were started only there, and on another site its levels may differ.", "Only the nearest neighbours are listed, so longer bonds may be left out.", "The remaining notes are on the crystal's structure and ground state.", "The ground state's two gaps alone don't show whether spin–orbit coupling has inverted the bands.", "Without spin–orbit coupling, a narrow gap in r²SCAN+rVV10 of a compound of Sb, Te, Hg or Tl can be too wide as well as too narrow.", "With spin–orbit coupling a gap in r²SCAN+rVV10 is usually too narrow, unless the bands are inverted, so it needn't be nearer the real one than the gap without."], "caution": "Some of these results are doubtful; see the notes after them.", "structure": {"cell": {"a": 4.611, "c": 13.03}, "sites": [["Hg", "1a", 0, 0, 0], ["Cd", "1d", 0, 0, 0.5], ["Cd", "2f", 0.5, 0.5, 0.2501], ["Te", "2g", 0, 0.5, 0.1256], ["Te", "2g", 0, 0.5, 0.625]], "relaxed_in": "r²SCAN+rVV10", "starting_structure": "a calculated one from the Alexandria database"}, "values": {"host_band_gap_eV": 1.11, "stable_charges": [2, 0], "transition_levels": [{"charges": "+2/0", "above_valence_band_eV": 0.36, "below_conduction_band_eV": 0.75}], "formation_energy_with_fermi_level_at_valence_band_top_eV": {"+2": 0.59, "0": 1.32, "-1": 2.69, "-2": 3.87}, "formation_energy_with_fermi_level_in_mid_gap_eV": 1.32, "growth_for_these_energies": {"favours_the_defect": "most", "chemical_potentials_from_elements_at_0_K_eV": {"Te": -0.32}, "in_equilibrium_with": ["elemental Hg", "solid CdTe from the Materials Project"]}, "opposite_growth": {"chemical_potentials_from_elements_at_0_K_eV": {"Te": 0.0}, "in_equilibrium_with": ["elemental Te"], "adds_to_formation_energy_eV": 0.32}}, "ground_state": {"method": "r²SCAN+rVV10", "program": "our DFT code", "energy_above_hull_meV_per_atom": 3, "magnetic_order": "none"}, "notes_on_the_results": {"notes": ["Aligned by the mean electrostatic potential, HSE06's valence-band top lies 0.22 eV below r²SCAN+rVV10's, and its conduction-band bottom 0.20 eV above r²SCAN+rVV10's, whose gap is 0.70 eV with the supercell's settings. These values leave out spin–orbit coupling, which narrows the ground state's gap by 0.25 eV. Unless it is said below, a deep level stays put while those edges move, so its depth changes by that edge's shift.", "The level (+2/0) takes more than one electron at once (negative U), and there the charge +1 lies at most 0.36 eV higher (as 0 with a free hole). No negative state was found to be stable in the gap (though the crossing (0/−1) lies only 0.26 eV inside the conduction band).", "At a charge of +2, its 2 nearest Cd (at first 2.82 Å away) move about 0.65 Å outwards, and its 2 nearest Hg (at first 2.83 Å away) move about 0.7 Å outwards. At a charge of 0, one Hg atom nearby moves 1.9 Å towards the site, and then has 1 Cd at 2.91 Å and 2 Te at 3.43 to 3.49 Å.", "At a charge of −2 it or the atoms near it can rearrange, but the best such structure that was found misses being stable by 0.33 eV where it comes nearest: one Hg atom nearby moves 2.0 Å towards the site, and then has 1 Hg at 2.85 Å, 2 Cd at 3.17 to 3.29 Å and 2 Te at 3.33 Å.", "These energies put the crystal 3 meV per atom above its competing phases of other formulas, which is within the functional's error, so it is taken as level with them, which narrows the chemical potentials' range or fixes them.", "With the Fermi level at the valence-band top, the formation energy is 5.87 eV at a charge of −3 and 7.48 eV at −4. By these runs those charges are never stable, and in a larger cell the defect may not keep them."]}, "run_times": {"this_property": ["Our DFT code, r²SCAN single point, 2 runs (8 atoms): 8 s (32 k-points) and 12 s (128 k-points) on 4 vCPUs (AMD EPYC).", "Our DFT code, r²SCAN single point with band energies, 3 runs (8 atoms): from 11 s (100 k-points, bands at 3 k-points) to 29 s (100 k-points, bands at 63 k-points) on 4 vCPUs (AMD EPYC), summing to 52 s.", "Our DFT code, HSE06 single point (8 atoms, 50 k-points): 45 s on 16 vCPUs (AMD EPYC).", "Our DFT code, r²SCAN DFPT Γ-point phonons, permittivity and Born charges with their ground state (8 atoms, 128 k-points, further k-points of its own for the field's response): 83 s on 16 vCPUs (AMD EPYC).", "pydefect, finite-size charge corrections, 24 runs: 2 to 5 s each on 4 vCPUs, summing to 60 s.", "Its runs, timed or not, include those on the perfect crystal, and any on an element, but not those behind its hull of competing phases."]}}